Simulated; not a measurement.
{"formula": "C7H10NO5P", "space_group": "P-1", "property": "band gap", "method": {"name": "HSE06, without phonons or spin–orbit coupling, but for the values that name the coupling", "program": "dft", "known_error": "In our tests on crystals of molecules or rare-gas atoms, HSE06's gap was 2 to 4.6 eV narrower than our G₀W₀'s and 3.8 narrower than one measured band gap, though 0.3 above one edge of absorption."}, "notes": ["Coordinates of k are in the reciprocal axes of the conventional cell."], "values": {"band_gap_eV": 4.49, "gap_type": "indirect", "valence_top_at": "zone-boundary point k = (0.5, 0, 0.5)", "conduction_bottom_at": "zone-boundary point k = (0, 0.5, 0.5)", "least_direct_gap_eV": 4.67, "least_direct_gap_at": "zone-boundary point k = (0.5, −0.5, 0)", "band_gap_with_spin_orbit_eV": 4.49}, "structure": {"cell": {"a": 4.771, "b": 9.423, "c": 9.856, "alpha": 77.64, "beta": 76.79, "gamma": 88.65}, "sites": [["C", "2i", -0.0202, 0.1857, 0.0469], ["C", "2i", 0.1088, 0.5966, 0.1146], ["C", "2i", 0.1323, 0.3792, 0.7849], ["C", "2i", 0.1841, 0.6928, 0.983], ["C", "2i", 0.2217, 0.1627, 0.9463], ["C", "2i", 0.3044, 0.2591, 0.8146], ["C", "2i", 0.4244, 0.7615, 0.2875], ["H", "2i", 0.0248, 0.5494, 0.636], ["H", "2i", 0.0814, 0.8905, 0.8517], ["H", "2i", 0.1149, 0.8865, 0.3282], ["H", "2i", 0.1867, 0.1487, 0.3192], ["H", "2i", 0.238, 0.5031, 0.1415], ["H", "2i", 0.23, 0.427, 0.5634], ["H", "2i", 0.3719, 0.6738, 0.904], ["H", "2i", 0.3828, 0.543, 0.6324], ["H", "2i", 0.299, 0.9425, 0.6027], ["H", "2i", 0.3512, 0.069, 0.9696], ["P", "2i", 0.3155, 0.1934, 0.4176], ["O", "2i", 0.1899, 0.1032, 0.5656], ["O", "2i", 0.3016, 0.8874, 0.2542], ["O", "2i", 0.2913, 0.3566, 0.3973], ["O", "2i", 0.3184, 0.6672, 0.3915], ["O", "2i", 0.3552, 0.8382, 0.6302], ["N", "2i", 0.1956, 0.4805, 0.6476]], "relaxed_in": "r²SCAN+rVV10", "starting_structure": "a measured one from the Crystallography Open Database"}, "ground_state": {"method": "r²SCAN+rVV10", "program": "dft", "energy_above_hull_meV_per_atom": 163, "band_gap_eV": 3.73, "magnetic_order": "none"}, "notes_on_the_results": {"notes": ["Spin–orbit coupling doesn't change the gap in r²SCAN on this structure, and so is taken not to change HSE06's."]}, "run_times": {"this_property": ["HSE06 single point with band energies (48 atoms, 16 k-points, bands at 4 k-points): 28 s on 16 vCPUs (AMD EPYC).", "r²SCAN single point, 2 runs (48 atoms): 6 s (24 k-points) and 16 s (108 k-points) on 16 vCPUs (AMD EPYC).", "r²SCAN single point with band energies, 2 runs (48 atoms, 24 k-points): 13 s (bands at 37 k-points) and 23 s (bands at 102 k-points) on 16 vCPUs (AMD EPYC).", "r²SCAN+SOC single point with band energies (48 atoms, 24 k-points, with a search for the band edges over many further k-points): 21 s on 16 vCPUs (AMD EPYC).", "Together these used 29 vCPU-minutes.", "Of these, the runs added for a study of the band edges with spin–orbit coupling (methods run: r²SCAN, r²SCAN+SOC) used 21 vCPU-minutes.", "A calculation may also rest on runs that weren't added for it."]}}